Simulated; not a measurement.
{"formula": "BiPaTe4", "space_group": "P2/m", "property": "electric field gradients and quadrupole couplings", "method": {"name": "r²SCAN+rVV10", "program": "dft", "known_error": "In our tests on 74 crystals, 83 quadrupole couplings of various elements lay typically 10% from the measured ones, and within 25% four times in five, though small ones can be far off."}, "notes": ["The gradients are for atoms at rest. Vzz is the tensor's principal value of largest size. A coupling is the size of eQVzz/h, for the isotope's tabulated quadrupole moment Q (Stone, IAEA, INDC(NDS)-0833, 2021, and for Bi arXiv:2503.19488). A site's number counts its element's sites in the structure's order. The gradients are calculated with harder PAW data than usual, which can change the gradients at elements other than Bi by about a tenth.", "Spin–orbit coupling is left out, which can move the gradients at and beside Bi, Pa and Te. In our tests it moved some heavy elements' by next to nothing, and Bi's in Bi₂Se₃ by over half.", "The remaining notes are on the crystal's structure and ground state.", "Few compounds of Pa have been made, so a missing competing phase is likelier than usual.", "Without spin–orbit coupling, the gap in r²SCAN+rVV10 of a compound of Pb, Bi or Po can be far wider than the real one, as it is in PbTe and Bi₂Te₃.", "With spin–orbit coupling a gap in r²SCAN+rVV10 is usually too narrow, so it needn't be nearer the real one than the gap without."], "structure": {"cell": {"a": 7.529, "b": 4.387, "c": 7.292, "beta": 110.31}, "sites": [["Bi", "1a", 0, 0, 0], ["Pa", "1e", 0.5, 0.5, 0], ["Te", "2m", 0.2602, 0, 0.7439], ["Te", "2n", 0.2686, 0.5, 0.2578]], "relaxed_in": "r²SCAN+rVV10", "starting_structure": "a calculated one from the Alexandria database"}, "values": {"sites": {"Bi": {"Vzz_1e21_V_per_m2": 16.9, "asymmetry": 0.43, "Vzz_axis": "at 67° to its shortest bond (to Te)", "isotope": "209Bi", "quadrupole_coupling_size_MHz": 172, "highest_NQR_line_MHz": 28.3}, "Pa": {"Vzz_1e21_V_per_m2": 11.4, "asymmetry": 0.67}, "Te1": {"Vzz_1e21_V_per_m2": 21.6, "asymmetry": 0.06}, "Te2": {"Vzz_1e21_V_per_m2": -26.3, "asymmetry": 0.06}}}, "ground_state": {"method": "r²SCAN+rVV10", "program": "dft", "energy_above_hull_meV_per_atom": 46, "magnetic_order": "none"}, "notes_on_the_results": {"notes": ["By Löwdin's projections, Bi's p orbital along the axis of Vzz holds 0.80 electrons, and the two across it 0.86 each on average. These counts move charge from anions to cations, so they compare only between sites with like neighbours, and to about 0.03 electron. In our tests an imbalance of under 0.2 electron followed the gradient poorly."]}, "run_times": {"this_property": ["r²SCAN+rVV10 single point with electric field gradients (6 atoms, 168 k-points, 800 eV cutoff): 3.0 min on 4 vCPUs (Intel Xeon).", "r²SCAN+rVV10 single point (6 atoms, 168 k-points): 36 s on 4 vCPUs (Intel Xeon).", "Together these used 15 vCPU-minutes."]}}